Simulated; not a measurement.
{"formula": "Cs2RbYF6", "space_group": "P-1", "property": "effective masses", "method": {"name": "r²SCAN without spin–orbit coupling or phonons, as the bare bands' conductivity masses, averaged over each edge's carriers at 300 K", "program": "The DFT code and BoltzTraP2 26.3.1", "known_error": "We have no test on bands as narrow as its holes', whose masses depend strongly on the functional, and whose real carriers often hop as small polarons, while in our tests the electrons' masses of 12 semiconductors were 8% off HSE06's."}, "notes": ["A carrier's mass is the harmonic mean over directions.", "The distance to the next band is the least at one k-point, among the states within 0.1 eV of the edge.", "Coordinates of k are in the reciprocal axes of the conventional cell.", "The remaining notes are on the crystal's structure and ground state.", "The gap of a halide in r²SCAN is typically 25 to 35% too narrow, by our tests."], "values": {"electron_mass_mₑ": 0.49, "electron_masses_by_direction_mₑ": {"at 3° from [10−1]": 0.46, "at 5° from [1−11]": 0.48, "at 14° from the normal to the ac plane": 0.55}, "electron_density_of_states_mass_mₑ": 0.49, "effective_density_of_conduction_states_at_300_K_per_cm3": 8.6e+18, "conduction_bottom_at": "Γ", "distance_to_the_next_conduction_band_eV": 1.18, "hole_mass_mₑ": 14, "hole_masses_by_direction_mₑ": {"at 17° from the normal to the ab plane": 10, "at 17° from a": 12, "at 27° from b": 28}, "hole_density_of_states_mass_mₑ": 13, "effective_density_of_valence_states_at_300_K_per_cm3": 1.1e+21, "valence_top_at": "zone-boundary point k = (0, 0, 0.5)", "distance_to_the_next_valence_band_eV": 0.0}, "structure": {"cell": {"a": 6.73, "b": 6.765, "c": 6.784, "alpha": 119.05, "beta": 89.96, "gamma": 119.77}, "sites": [["Cs", "2i", 0.2462, 0.4987, 0.7419], ["Rb", "1a", 0, 0, 0], ["Y", "1f", 0.5, 0, 0.5], ["F", "2i", 0.227, 1.008, 0.3394], ["F", "2i", 0.2543, 0.5556, 0.3082], ["F", "2i", 0.3551, 0.0397, 0.7935]], "relaxed_in": "r²SCAN", "starting_structure": "a calculated one from the Alexandria database"}, "ground_state": {"method": "r²SCAN", "program": "dft", "energy_above_hull_meV_per_atom": 0, "magnetic_order": "none"}, "run_times": {"this_property": ["r²SCAN single point with band energies, 5 runs (10 atoms, 48 k-points): from 6 s (bands at 262 k-points) to 14 s (bands at 112 k-points) on 16 vCPUs, summing to 49 s.", "BoltzTraP2, band interpolation and Boltzmann transport (10 atoms, 13 bands, 643 irreducible k-points): 10 s on 4 vCPUs (AMD EPYC).", "Together these used 14 vCPU-minutes."]}}